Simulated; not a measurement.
{"formula": "Ca2SnSbO6", "space_group": "P2_1/m", "property": "Bader charges", "method": {"name": "r²SCAN, with Bader's analysis of the density", "program": "our DFT code", "known_error": "In our tests on over 100 crystals, our DFT code's and VASP's mean charges of an element differed by 0.01 e in the median, and by about 0.3 e at most, in perchlorates, where our DFT code's match a calculation with all the electrons."}, "notes": ["Sites are numbered by element in the order of the structure's list, and are given only where an element's atoms differ by 0.05 e or more.", "A Bader charge is not an oxidation state: in a salt it's usually smaller, and in an alloy it also counts how the atoms share the space.", "Our own script averages the atoms' charges, and gives any maximum of the density on a bond between two like atoms of a non-metal or metalloid to those atoms.", "Electrons between the atoms, as in an electride, count as an atom's unless the density has a maximum there.", "The values leave out spin–orbit coupling."], "caution": "The crystal's structure or ground state is in some doubt; see the notes after the results.", "structure": {"cell": {"a": 5.56, "b": 8.008, "c": 5.771, "beta": 90.08}, "sites": [["Ca", "2e", 0.0153, 0.25, 0.4418], ["Ca", "2e", 0.4836, 0.25, 0.9465], ["Sn", "2a", 0, 0, 0], ["Sb", "2d", 0.5, 0, 0.5], ["O", "2e", 0.6002, 0.25, 0.5369], ["O", "2e", 0.8898, 0.25, 0.0427], ["O", "4f", 0.1943, 0.0573, 0.7022], ["O", "4f", 0.3008, 0.0572, 0.1986]], "relaxed_in": "r²SCAN", "starting_structure": "a calculated one from the Materials Project"}, "values": {"mean_charges_e": {"Ca": 1.61, "Sn": 2.48, "Sb": 2.52, "O": -1.37}, "charges_of_unlike_sites_e": {"O1": -1.33, "O2": -1.39, "O3": -1.37, "O4": -1.37}, "mean_basin_volumes_Å3": {"Ca": 11.8, "Sn": 10.2, "Sb": 11.4, "O": 13.9}}, "ground_state": {"method": "r²SCAN", "program": "our DFT code", "energy_above_hull_meV_per_atom": 112, "magnetic_order": "none"}, "notes_on_the_results": {"notes": ["The remaining notes are on the crystal's structure and ground state.", "By the formula's charges, its Sb has a partly filled s shell, so in the real crystal those ions may split into two valences and open a gap. In our tests BaBiO₃, SrBiO₃ and BiO₂ were metals with one Bi site, but had gaps in lower forms with two."]}, "run_times": {"this_property": ["Our DFT code, r²SCAN single point with Bader charges (20 atoms, 350 k-points): 22 s on 16 vCPUs (AMD EPYC)."]}}